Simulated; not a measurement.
{"title": "Selective deposition: binding and first reactions of thiophene on bare Cu(111)", "notation": "A star marks what is bound to the surface.", "series": [{"series": "Selective deposition: thiophene on each surface", "what_changes": "the surface"}, {"series": "Selective deposition: each inhibitor on bare Cu(111)", "what_changes": "the inhibitor"}], "method": {"slab": "The slab was cut from the bulk crystal, with 4 atomic layers. The lowest 2 are held at the bulk's places. For this record DFT relaxed all but the 32 held atoms of the slab's 64 (Cu₆₄), in a periodic cell of 10.07 by 10.07 Å at 120° (0.88 nm²) that is 25 Å high.", "dft": "Plane-wave PAW DFT, with a cutoff of 510 eV (around which the plane waves fade out), a 4×4 mesh of k-points shifted from Γ by 0.5 and 0.5 of a step, Gaussian smearing of 0.2 eV and a dipole correction. Each gas is one molecule in a box, at the same cutoff. Structures were converged on r²SCAN+rVV10's own forces, to 0.03 eV/Å unless a doubt says otherwise, by our optimiser, in which a learned potential only chooses the next point. Each energy is then a single point with a search for lower electronic states, magnetic ones included. The values in optB88-vdW, rev-vdW-DF2 and RPBE are such single points on r²SCAN+rVV10's structures, and not those methods' own minima or saddles. RPBE has no dispersion term, so can put a state that dispersion binds, as it does a large adsorbed molecule, far too high.", "search_for_poses": "Poses of the whole molecule were proposed by the learned potential PET-MAD-S 1.6.0 and another learned potential, from 240 starts and by brief heating. DFT relaxed 6 of the lowest. The bound state is the lowest that stayed whole, of those and of the reactions' own starts, and a lower one may exist.", "search_for_reactions": "The sorts of reaction were chosen by rule, from the molecule's groups and the face's sites. Each was searched with the potential PET-MAD (PET-MAD-S 1.6, learned from r²SCAN without spin), with D3(BJ) added, from many docked starts at a few sites of each kind and from the lowest poses, by climbing from half-made bonds and by driving them. DFT followed the likeliest paths of the likeliest sorts, going by their tops and by how firmly their products are held. A product is its own path's, and a lower one may lie at another site. A saddle has a negative curvature in DFT, and was followed down on both sides. No barrier was searched for between the gas, the bound state and a path's own start. A lower path, or another reaction altogether, may exist.", "warnings": "The optimiser's points go through the program's interface for dynamics, which can warn of a trajectory's energy whenever the search jumps to an unrelated structure. A real change of electronic state at a given structure shows against its single point, and is then listed as a doubt.", "states": "All of these are r²SCAN+rVV10's, unless a key names another method. An atom's number is its place in the cell, and a bonded neighbour is any atom within about 1.3 times the sum of the covalent radii, which at a saddle can be a mere contact. Energies count from the surface before the step, with any arriving gas far away. An imaginary wavenumber is from DFT's curvature along a direction that the optimiser's model gave, so its size is a lower limit. Where a molecule has no bound empty level, its LUMO is a state of its box. A d band's centre is taken from 10 eV below the Fermi level to 5 eV above. The dipole is the whole cell's, and is positive where its positive end is on top. Lists of vibrations hold the other atoms still, and so can give a smaller imaginary one. Positions are those of the molecule and the atoms that hold it, with the vacuum along +z."}, "known_errors": ["This method's transition states missed our check against measurements: r²SCAN+rVV10 put 18 of 19, mostly of small molecules on silicon and metals, lower against the gas than experiments do, and was off by 0.38 eV on average (76% of their mean size, or 3.7 decades in a rate at 250 °C), and rev-vdW-DF2 by 0.30 eV (59%). A second check judged r²SCAN+rVV10's mean errors by pass marks that we fixed beforehand. Its measurements are mostly of small molecules, and its desorptions mostly of weakly bound ones, near 200 K. The 55 free-energy barriers to desorption from metals were 22% off, mostly too high, which passes, but is no better than guessing one value for all (rev-vdW-DF2 was 30% off, mostly too low, and misses). Without Au and Ag r²SCAN+rVV10's error is 32%, which would miss. The 31 on bare oxides and graphite were 18% off, which passes (rev-vdW-DF2 was 29% off, and misses). The 20 prefactors of desorption were 1.5 decades off, mostly too high, which only just passes, but is no better than guessing one value for all. The 16 free-energy barriers to a first reaction on metals were 26% off, mostly too low, which misses (rev-vdW-DF2 was 26% off, mostly too low, and misses). The 14 free-energy barriers to a layer's decomposition on metals were 51% off, mostly too high, which misses, and is no better than guessing one value for all (rev-vdW-DF2 was 50% off, and misses). The worst was four times too high, in a perfect layer that left its fragments no free site, and 3 more layers gave no value. The 10 chances that a precursor reacts at a collision were 4.2 decades off, too high in 8, which misses, and is no better than guessing one value for all (rev-vdW-DF2 was 4.0 decades off, too high in 8, and misses). About half of those references are our estimates from the dose that saturates a face, whereas the calculation is for its best site. The 12 chances that H₂ or CH₄ reacts at a collision with a metal were 1.6 decades off, too high in 12, which passes (rev-vdW-DF2 was 1.0 decades off, too high in 10, and passes). The 43 full layers' densities were 27% off, which misses. On metals the outcome was right for 42 of 43 molecules that react on heating, and 18 of 27 that leave whole, which misses. Another 5 of its slowest cases hadn't ended. No rate was checked for a precursor of Mo, Ru or Hf, on a native oxide, or for any precursor on a layer.", "In r²SCAN+rVV10, 39 bound states moved by 0.02 eV on average (1% of the binding), and by 0.2 eV at most. The tops of 34 fastest reactions moved by 0.11 eV (11% of the barrier): four were lower by 0.1 to 0.5 eV, and three were higher, the worst by 0.8 and 1.2 eV. Once a slower reaction's top fell by 0.5 eV, which made it the fastest. Both searches share their potentials and their rules for sites, so they can miss the same path.", "Outside the rates, energies are electronic ones, extrapolated to no smearing, with no zero-point, thermal or entropy terms and no spin–orbit coupling. They hold for this slab and coverage, and the slab's size wasn't varied for this case.", "The face is one ideal slab, without steps, defects or impurities other than any that its description names, and it carries one such molecule in each cell.", "These are calculated steps on ideal slabs, and no forecast of whether or where a film grows, even where the methods agree. A rule that we built on such steps called 22 of 50 published cases of selective deposition rightly (44%), where always saying “no selectivity” gets 25."], "binding": {"value": {"quantity": "adsorption energy, which is negative where it binds. With its sign turned it's the barrier to desorption, if none lies in the way of adsorption", "eV": {"r²SCAN+rVV10": -0.84, "optB88-vdW": -0.64, "rev-vdW-DF2": -0.59, "RPBE": 0.52}, "agreement": "The slab's 3 methods with dispersion agree on the sign, and span 0.25 eV, or 30% of r²SCAN+rVV10's value. RPBE, without dispersion, has the opposite sign to r²SCAN+rVV10."}, "relaxed_poses_above_the_lowest_in_r²SCAN+rVV10_eV": "0.00, 0.00, 0.00, 0.01, 0.01, 0.01. These are the relaxations' own energies, before any search for a lower magnetic state.", "held_by": "1 bond between its S and the face's Cu", "shortest_distances_Å": {"its S to the face's Cu": 2.48}, "states": {"the surface alone": {"bonded_neighbours_Å": {"Cu52": "9 Cu at 2.50 to 2.52", "Cu64": "9 Cu at 2.50 to 2.52"}, "bader_charges_e": {"Cu52": -0.03, "Cu64": -0.03}, "work_function_eV": 4.93, "d_band_centres_from_the_fermi_level_eV": {"Cu52": -2.64, "Cu64": -2.64}, "dipole_e_Å": 0.0}, "the free molecule": {"bonded_neighbours_Å": {"C67": "H72 1.08, C66 1.37, S68 1.71", "S68": "C67 1.71, C69 1.71"}, "bader_charges_e": {"C67": -0.24, "S68": 0.26}, "homo_lumo_gap_eV": {"r²SCAN+rVV10": 4.88}}, "the bound molecule": {"bonded_neighbours_Å": {"Cu52": "S68 2.48, 9 Cu at 2.52 to 2.57", "Cu64": "9 Cu at 2.50 to 2.58", "C67": "H72 1.08, C66 1.37, S68 1.73", "S68": "C67 1.73, C69 1.73, Cu52 2.48"}, "bader_charges_e": {"Cu52": 0.06, "Cu64": 0.03, "C67": -0.25, "S68": 0.22, "sum over the atoms from the gas": 0.05}, "work_function_eV": 3.97, "dipole_e_Å": 0.48}}, "vibrations": {"method": "r²SCAN+rVV10, harmonic, with imaginary wavenumbers written as negative", "moving_atoms": "C4H4S", "zero_point_energy_less_the_reactants_eV": 0.0, "wavenumbers_per_cm": [3224, 3222, 3200, 3188, 1512, 1421, 1368, 1262, 1094, 1092, 1049, 912, 870, 867, 819, 740, 733, 688, 600, 553, 425, 116, 95, 67, 47, 37, 33]}, "positions_Å": "Cu52 1.27 3.63 12.22; Cu64 -1.30 3.62 12.15; C65 -0.75 5.62 15.02; C66 -1.46 4.39 15.02; C67 -0.65 3.31 14.84; S68 1.00 3.78 14.68; C69 0.60 5.45 14.84; H70 -1.21 6.59 15.14; H71 -2.54 4.31 15.14; H72 -0.91 2.26 14.83; H73 1.38 6.20 14.83"}, "reactions": [{"sort": "scission of one of its C–H bonds", "equation": "thiophene → C₄H₃S* + H*, by C–H scission", "reacting_bonds": {"where_the_path's_search_began": "at a C bonded to one C, one H and one S, with the molecule's H brought to a Cu atom bonded to nine Cu, and its C to a Cu atom bonded to nine Cu", "bonds_to_break": ["C67–H72"], "pairs_that_the_search_drew_together": ["H72–Cu60", "C67–Cu59"]}, "outcome": "One saddle was found on the path. The product has a lower form, which a learned potential found and DFT relaxed, and the way to it wasn't calculated. The reaction energy is that form's.", "values": [{"quantity": "barrier, from the bound molecule to the highest saddle", "eV": {"r²SCAN+rVV10": 1.25, "optB88-vdW": 1.48, "rev-vdW-DF2": 1.35, "RPBE": 1.44}, "agreement": "The slab's 3 methods with dispersion span 0.23 eV, or 18% of r²SCAN+rVV10's value."}, {"quantity": "energy of the highest saddle, from the reactants apart", "eV": {"r²SCAN+rVV10": 0.41, "optB88-vdW": 0.84, "rev-vdW-DF2": 0.76, "RPBE": 1.96}, "agreement": "The slab's 3 methods with dispersion agree on the sign, and span 0.43 eV, or 105% of r²SCAN+rVV10's value. RPBE, without dispersion, has the same sign as r²SCAN+rVV10."}, {"quantity": "reaction energy with all the products on the surface, from the reactants apart", "eV": {"r²SCAN+rVV10": -0.59, "optB88-vdW": -0.09, "rev-vdW-DF2": -0.13, "RPBE": 1.03}, "agreement": "The slab's 3 methods with dispersion agree on the sign, and span 0.50 eV, or 85% of r²SCAN+rVV10's value. RPBE, without dispersion, has the opposite sign to r²SCAN+rVV10."}], "states": [{"state": "the path's start", "is": "a minimum", "energy_eV": -0.84, "lengths_Å": {"C67–H72": 1.08, "H72–Cu60": 3.33, "C67–Cu59": 2.85}, "bonded_neighbours_Å": {"Cu59": "9 Cu at 2.49 to 2.59", "Cu60": "9 Cu at 2.49 to 2.53", "C67": "H72 1.08, C66 1.37, S68 1.73", "H72": "C67 1.08"}, "bader_charges_e": {"Cu59": 0.02, "Cu60": -0.05, "C67": -0.25, "H72": 0.1, "sum over the atoms from the gas": 0.05}, "work_function_eV": 3.97, "dipole_e_Å": 0.47, "other_bonds_since_the_reactants": "Cu54–S68 formed"}, {"state": "the saddle", "is": "a saddle", "energy_eV": 0.41, "lengths_Å": {"C67–H72": 1.62, "H72–Cu60": 2.31, "C67–Cu59": 2.22}, "imaginary_wavenumber_per_cm": 1210, "bonded_neighbours_Å": {"Cu59": "C67 2.22, C66 2.36, 9 Cu at 2.50 to 2.61", "Cu60": "9 Cu at 2.44 to 2.61", "C67": "C66 1.41, S68 1.76, Cu55 2.00, Cu59 2.22", "H72": "Cu55 1.58"}, "bader_charges_e": {"Cu59": 0.14, "Cu60": 0.01, "C67": -0.43, "H72": -0.04, "sum over the atoms from the gas": -0.36}, "work_function_eV": 3.93, "dipole_e_Å": 0.49, "other_bonds_since_the_reactants": "Cu54–S68, Cu55–C67, Cu55–H72 and Cu59–C66 formed"}, {"state": "the path's end", "is": "a minimum", "energy_eV": -0.44, "lengths_Å": {"C67–H72": 2.72, "H72–Cu60": 1.71, "C67–Cu59": 2.31}, "bonded_neighbours_Å": {"Cu59": "C67 2.31, C66 2.34, 9 Cu at 2.49 to 2.61", "Cu60": "H72 1.71, 9 Cu at 2.48 to 2.61", "C67": "C66 1.41, S68 1.76, Cu55 1.98, Cu54 2.28, Cu59 2.31", "H72": "Cu56 1.66, Cu60 1.71, Cu55 1.79"}, "bader_charges_e": {"Cu59": 0.14, "Cu60": 0.07, "C67": -0.47, "H72": -0.29, "sum over the atoms from the gas": -0.73}, "work_function_eV": 4.16, "dipole_e_Å": 0.38, "other_bonds_since_the_reactants": "Cu54–C67, Cu54–S68, Cu55–C67, Cu55–H72, Cu56–H72 and Cu59–C66 formed"}, {"state": "the settled product", "bonded_neighbours_Å": {"Cu59": "C67 2.22, C66 2.38, 9 Cu at 2.51 to 2.58", "Cu60": "9 Cu at 2.45 to 2.56", "C67": "C66 1.40, S68 1.76, Cu55 1.95, Cu59 2.22", "H72": "Cu61 1.73, Cu57 1.73, Cu62 1.73"}, "bader_charges_e": {"Cu59": 0.15, "Cu60": 0.0, "C67": -0.45, "H72": -0.3}, "work_function_eV": 4.14, "dipole_e_Å": 0.4}], "vibrations_at_its_top": {"method": "r²SCAN+rVV10, harmonic, with imaginary wavenumbers written as negative", "moving_atoms": "C4H4S", "zero_point_energy_less_the_reactants_eV": -0.19, "wavenumbers_per_cm": [3227, 3191, 3131, 1535, 1498, 1388, 1311, 1181, 1091, 1061, 902, 862, 794, 789, 699, 690, 599, 556, 447, 411, 212, 151, 130, 97, 54, 53, -1212]}, "positions_Å": {"the saddle": "Cu54 6.28 -0.77 12.19; Cu55 5.01 1.48 12.19; Cu59 7.57 1.46 12.22; Cu60 6.28 3.72 12.07; C65 7.80 1.13 15.49; C66 7.15 1.92 14.50; C67 6.08 1.28 13.86; S68 5.89 -0.31 14.59; C69 7.24 -0.10 15.65; H70 8.65 1.48 16.06; H71 7.36 2.98 14.37; H72 4.98 2.40 13.47; H73 7.53 -0.89 16.33", "the settled product": "Cu54 6.30 -0.79 12.17; Cu55 4.99 1.52 12.27; Cu57 5.03 5.83 12.19; Cu59 7.56 1.47 12.22; Cu60 6.27 3.68 12.08; Cu61 7.54 5.83 12.19; Cu62 11.32 -0.72 12.19; C65 7.81 0.98 15.50; C66 7.14 1.79 14.54; C67 6.09 1.16 13.85; S68 5.96 -0.46 14.53; C69 7.30 -0.28 15.60; H70 8.63 1.33 16.10; H71 7.36 2.84 14.43; H72 6.29 6.55 13.14; H73 7.60 -1.08 16.25"}}, {"sort": "scission of its C–S bond", "equation": "thiophene → C₄H₄S*, with its ring open", "reacting_bonds": {"where_the_path's_search_began": "with the molecule's C brought to a Cu atom bonded to nine Cu, and its S to a Cu atom bonded to nine Cu", "bonds_to_break": ["C69–S68"], "pairs_that_the_search_drew_together": ["C69–Cu49", "S68–Cu64"]}, "outcome": "One saddle was found on the path.", "values": [{"quantity": "barrier, from the bound molecule to the highest saddle", "eV": {"r²SCAN+rVV10": 0.58, "optB88-vdW": 0.98, "rev-vdW-DF2": 0.8, "RPBE": 1.22}, "agreement": "The slab's 3 methods with dispersion span 0.40 eV, or 69% of r²SCAN+rVV10's value."}, {"quantity": "energy of the highest saddle, from the reactants apart", "eV": {"r²SCAN+rVV10": -0.26, "optB88-vdW": 0.34, "rev-vdW-DF2": 0.22, "RPBE": 1.74}, "agreement": "The slab's 3 methods with dispersion disagree on the sign, and span 0.60 eV, or 231% of r²SCAN+rVV10's value. RPBE, without dispersion, has the opposite sign to r²SCAN+rVV10."}, {"quantity": "reaction energy with all the products on the surface, from the reactants apart", "eV": {"r²SCAN+rVV10": -0.92, "optB88-vdW": -0.25, "rev-vdW-DF2": -0.33, "RPBE": 1.16}, "agreement": "The slab's 3 methods with dispersion agree on the sign, and span 0.67 eV, or 73% of r²SCAN+rVV10's value. RPBE, without dispersion, has the opposite sign to r²SCAN+rVV10."}], "states": [{"state": "the saddle", "is": "a saddle", "energy_eV": -0.26, "lengths_Å": {"C69–S68": 2.22, "C69–Cu49": 2.02, "S68–Cu64": 2.98}, "imaginary_wavenumber_per_cm": 327, "bonded_neighbours_Å": {"Cu49": "C69 2.02, S68 2.32, 9 Cu at 2.49 to 2.72", "Cu64": "C67 2.12, C66 2.36, 9 Cu at 2.44 to 2.72", "S68": "C67 1.76, C69 2.22, Cu49 2.32, Cu61 2.41", "C69": "H73 1.09, C65 1.43, Cu49 2.02, Cu52 2.25, S68 2.22"}, "bader_charges_e": {"Cu49": 0.18, "Cu64": 0.12, "S68": -0.09, "C69": -0.32, "sum over the atoms from the gas": -0.55}, "work_function_eV": 3.89, "dipole_e_Å": 0.51, "other_bonds_since_the_reactants": "Cu52–C65, Cu52–C69, Cu61–S68, Cu64–C66 and Cu64–C67 formed"}, {"state": "the path's end", "is": "a minimum", "energy_eV": -0.92, "lengths_Å": {"C69–S68": 3.17, "C69–Cu49": 2.04, "S68–Cu64": 3.02}, "bonded_neighbours_Å": {"Cu49": "C69 2.04, S68 2.37, 9 Cu at 2.47 to 2.76", "Cu64": "C67 2.13, C66 2.27, 9 Cu at 2.47 to 2.74", "S68": "C67 1.76, Cu61 2.22, Cu49 2.37", "C69": "H73 1.11, C65 1.39, Cu49 2.04, Cu53 2.08, Cu52 2.08"}, "bader_charges_e": {"Cu49": 0.28, "Cu64": 0.14, "S68": -0.23, "C69": -0.43, "sum over the atoms from the gas": -0.89}, "work_function_eV": 4.2, "dipole_e_Å": 0.37, "other_bonds_since_the_reactants": "Cu49–S68, Cu52–C65, Cu52–C69, Cu53–C69, Cu61–S68, Cu64–C66 and Cu64–C67 formed"}]}], "rates": {"about": "Rates are by transition-state theory, from each named method's energies on r²SCAN+rVV10's structures, with a value for each temperature. The spread is the range of the methods' logarithms. rev-vdW-DF2 and optB88-vdW are close kin, so their agreement shows little. Gases are ideal, with their translation, rigid rotation, symmetry number and spin. Calculated vibrations are r²SCAN+rVV10's harmonic ones, of the whole molecule and of the surface's light atoms that it engages. A small imaginary one counts as real, and any under 50 cm⁻¹ is raised to that. Every site is taken to cover 0.2 nm², to match the calculated one, to ignore its neighbours and to trap each molecule that strikes it while it's empty. Desorption follows from that by detailed balance. “At once” marks a constant over kT/h, about 10¹³ s⁻¹, where this theory fails and no spread is given. A reaction's rate is how fast an unreacted site is converted for good, if that were its only reaction. A product can fall back until its by-product leaves, or until a further step uses it up, which is assumed to take a second. Only the time that a site spends unreacted is counted, so a rate can exceed that step's. An H atom that splits off an arriving molecule on a metal is assumed not to return. The rate includes the wait for a molecule, so it can't exceed the collisions, and methods that all reach that limit may still differ on the barrier. Tunnelling, other conformers and a weakly bound molecule's free gliding are left out, so the spread isn't the whole error. These are single steps on an ideal face, and not rates of growth.", "celsius": [150, 250, 350, 450], "gas_pressure_Pa": 10, "log10_collisions_with_a_site_per_second": [4.4, 4.4, 4.4, 4.3], "the_whole_molecule": {"vibrations": "calculated", "entropy_of_adsorption_J_per_mol_K_at_250_C_and_1_bar": -146, "desorption": {"log10_prefactor_per_second_at_250_C": 15.8, "arrhenius_activation_energy_eV_at_250_C": {"r²SCAN+rVV10": 0.74, "rev-vdW-DF2": 0.49, "optB88-vdW": 0.54}, "log10_rate_constant_per_second": {"r²SCAN+rVV10": [7.0, 8.7, 9.8, 10.6], "rev-vdW-DF2": [10.0, 11.1, 11.9, 12.4], "optB88-vdW": [9.4, 10.6, 11.4, 12.0], "spread": [3.0, 2.4, 2.1, 1.8]}}, "log10_share_of_sites_taken_if_it_did_not_react": {"r²SCAN+rVV10": [-2.5, -4.3, -5.4, -6.3], "rev-vdW-DF2": [-5.6, -6.7, -7.5, -8.1], "optB88-vdW": [-4.9, -6.2, -7.1, -7.7], "spread": [3.1, 2.4, 2.1, 1.8]}}, "reactions": [{"equation": "thiophene → C₄H₃S* + H*, by C–H scission", "note": "By r²SCAN+rVV10 at 150 °C its H could return within a second, so its rate holds only if that H is carried off.", "vibrations": "calculated", "over_its_transition_state_from_the_bound_molecule": {"log10_prefactor_per_second_at_250_C": 12.6, "arrhenius_activation_energy_eV_at_250_C": {"r²SCAN+rVV10": 1.1, "rev-vdW-DF2": 1.19, "optB88-vdW": 1.33}, "log10_rate_constant_per_second": {"r²SCAN+rVV10": [-0.5, 2.0, 3.7, 5.0], "rev-vdW-DF2": [-1.5, 1.2, 3.0, 4.3], "optB88-vdW": [-3.2, -0.2, 1.9, 3.4], "spread": [2.7, 2.2, 1.8, 1.6]}}, "log10_reverse_rate_constant_per_second": {"r²SCAN+rVV10": [1.8, 4.0, 5.5, 6.7], "rev-vdW-DF2": [3.0, 5.0, 6.4, 7.4], "optB88-vdW": [2.6, 4.7, 6.1, 7.1], "spread": [1.2, 1.0, 0.9, 0.7]}, "log10_chance_that_a_colliding_molecule_reacts_before_it_leaves": {"r²SCAN+rVV10": [-7.4, -6.6, -6.1, -5.6], "rev-vdW-DF2": [-11.6, -10.0, -8.9, -8.0], "optB88-vdW": [-12.6, -10.8, -9.6, -8.6], "spread": [5.2, 4.2, 3.5, 3.0]}, "log10_rate_per_site_per_second_if_it_were_the_only_reaction": {"r²SCAN+rVV10": [-3.0, -2.2, -1.7, -1.3], "rev-vdW-DF2": [-7.1, -5.6, -4.5, -3.7], "optB88-vdW": [-8.1, -6.4, -5.2, -4.3], "spread": [5.1, 4.2, 3.5, 3.0]}}, {"equation": "thiophene → C₄H₄S*, with its ring open", "note": "By r²SCAN+rVV10 at 150 °C its product mostly falls back, so its rate rests on the assumed further step, and would be higher if that is quicker.", "vibrations": "calculated", "over_its_transition_state_from_the_bound_molecule": {"log10_prefactor_per_second_at_250_C": 11.6, "arrhenius_activation_energy_eV_at_250_C": {"r²SCAN+rVV10": 0.51, "rev-vdW-DF2": 0.73, "optB88-vdW": 0.91}, "log10_rate_constant_per_second": {"r²SCAN+rVV10": [5.6, 6.7, 7.5, 8.1], "rev-vdW-DF2": [2.9, 4.6, 5.7, 6.6], "optB88-vdW": [0.9, 2.9, 4.3, 5.3], "spread": [4.7, 3.8, 3.2, 2.8]}}, "log10_reverse_rate_constant_per_second": {"r²SCAN+rVV10": [5.6, 7.0, 8.0, 8.8], "rev-vdW-DF2": [6.9, 8.1, 9.0, 9.6], "optB88-vdW": [6.4, 7.8, 8.7, 9.3], "spread": [1.3, 1.1, 1.0, 0.8]}, "log10_rate_of_first_reaching_its_product_per_site_per_second": {"r²SCAN+rVV10": [3.0, 2.4, 2.1, 1.8], "rev-vdW-DF2": [-2.6, -2.1, -1.8, -1.5], "optB88-vdW": [-4.0, -3.3, -2.8, -2.3], "spread": [7.0, 5.7, 4.9, 4.1]}, "log10_rate_per_site_per_second_if_it_were_the_only_reaction": {"r²SCAN+rVV10": [-2.5, -4.6, -6.0, -7.0], "rev-vdW-DF2": [-9.5, -10.3, -10.8, -11.1], "optB88-vdW": [-10.5, -11.1, -11.4, -11.6], "spread": [8.0, 6.5, 5.4, 4.6]}}]}, "run_times": ["placing of the adsorbate's starts, by geometry alone: 2 s on 4 vCPUs (AMD EPYC).", "relaxations with a learned potential, and not DFT, 2 runs (73 atoms): 1 to 28 s each on one shared H100.", "anneals by molecular dynamics, and relaxations with a learned potential, and not DFT, 3 runs (73 atoms): 41 to 66 s each on one shared H100.", "search for poses with the learned potential PET-MAD-S 1.6.0 and D3 (73 atoms): 933 s on 16 vCPUs (AMD EPYC).", "r²SCAN+rVV10 relaxation, with the learned potential PET-MAD choosing the steps, 9 runs (64 to 73 atoms): 83 to 641 s each on 16 vCPUs (AMD EPYC).", "r²SCAN+rVV10 single point, with a search for lower electronic states, 10 runs (64 to 73 atoms): 469 to 657 s each on 16 vCPUs (AMD EPYC).", "r²SCAN+rVV10 relaxation of a molecule in the DFT code, with the learned potential PET-MAD choosing the steps (9 atoms): 22 s on 8 vCPUs (AMD EPYC).", "r²SCAN+rVV10 single point of a molecule in the DFT code, with a search for lower electronic states (9 atoms): 33 s on 8 vCPUs (AMD EPYC).", "search for the step's paths with the learned potential PET-MAD and D3(BJ), 2 runs (73 atoms): 1,457 to 1,523 s each on 16 vCPUs (AMD EPYC).", "r²SCAN+rVV10 search for saddles and their ends in the DFT code, with the learned potential PET-MAD choosing the steps, 2 runs (73 atoms): 1,974 to 2,695 s each on 16 vCPUs (AMD EPYC).", "rev-vdW-DF2 single point of a molecule in the DFT code, with a search for lower electronic states (9 atoms): 17 s on 8 vCPUs (AMD EPYC).", "optB88-vdW single point of a molecule in the DFT code, with a search for lower electronic states (9 atoms): 17 s on 8 vCPUs (AMD EPYC).", "RPBE single point of a molecule in the DFT code, with a search for lower electronic states (9 atoms): 9 s on 8 vCPUs (AMD EPYC).", "rev-vdW-DF2 single point, with a search for lower electronic states, 3 runs (64 to 73 atoms): 218 to 277 s each on 16 vCPUs (AMD EPYC).", "optB88-vdW single point, with a search for lower electronic states, 3 runs (64 to 73 atoms): 250 to 428 s each on 16 vCPUs (AMD EPYC).", "RPBE single point, with a search for lower electronic states, 3 runs (64 to 73 atoms): 198 to 405 s each on 16 vCPUs (AMD EPYC).", "rev-vdW-DF2 single points on 3 structures in the DFT code, with a search for lower electronic states, 2 runs (73 atoms): 780 to 989 s each on 16 vCPUs (AMD EPYC).", "optB88-vdW single points on 3 structures in the DFT code, with a search for lower electronic states, 2 runs (73 atoms): 787 to 932 s each on 16 vCPUs (AMD EPYC).", "RPBE single points on 3 structures in the DFT code, with a search for lower electronic states, 2 runs (73 atoms): 735 to 1,016 s each on 16 vCPUs (AMD EPYC).", "r²SCAN+rVV10 force constants by finite differences in the DFT code, 6 runs (64 to 73 atoms): 198 to 6,788 s each on 16 vCPUs (AMD EPYC, Intel Xeon).", "r²SCAN+rVV10 force constants by finite differences in the DFT code (9 atoms): 174 s on 8 vCPUs (AMD EPYC)."]}